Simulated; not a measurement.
{"material": "La(111) on B-ended Ta₂B(001) (CuAl₂ structure)", "family": "metal films on borides", "design": {"metal": "La(111)", "substrate": "Ta2B(001):B"}, "interface": "La(111) on B-ended Ta₂B(001) (CuAl₂ structure)", "metal_structure": "fcc", "model": "A clean film on a clean face, at 0 K. It is strained to a common cell with at least six of its atoms to a layer, and never to a smaller one or a multiple of that, even where the two lattices match, so it usually meets the face at many different sites. The work of adhesion is the work to part them, or twice the metal's surface energy if that is less. The contact angle follows from it by the Young–Dupré equation.", "method": "r²SCAN+rVV10 with PAW at 450 eV, in the DFT code. The learned potential PET-MAD searched for the face's reconstruction and the film's placing, and DFT relaxed the lowest that it found, with the ceramic's lower half held and the film's outer layers rigid. There is no dipole correction. Each material's crystal and surface energy, and an insulator's band edges, were calculated once beforehand, and aren't among this design's timed runs.", "check_against_measurements": {"summary": "The work of adhesion was compared with published wetting, mostly read at second hand (Samsonov 1973, Passerone 2006 and 2007, and others). Nearly all is of liquid drops, whose works were divided by 0.78, the median ratio of the liquids' measured tensions to the calculated surface energies. On 18 pairs, changes were 1.21 J/m² off, against 1.36 for predicting none. All 18 were calculated to wet fully, though 13 were measured at over 90°, perhaps on oxidised faces. Each value is then twice the metal's surface energy, whatever the substrate. With one disputed pair, Cu on TiB₂, the method is no better than predicting no change. The height is unchecked. Those pairs are all on TiB₂, ZrB₂ and HfB₂, so the other borides are unchecked, as are films of Sb, Bi and compounds.", "properties": {"work of adhesion": {"bar": "missed, with an error in a change of 1.21 J/m² where at most 0.45 was allowed, and 55% of signs right where 80% were needed", "least_change_taken_as_resolved": "1.3 J/m²"}}}, "known_limit": "The work to part is the strained film's, while the metal's surface energy is the unstrained one. The contact angle, the cap on the work of adhesion and any interface energy therefore mix the two, and may be biased where the strain changes the film's area by over 5%, as it does in this cell. The size of that bias wasn't calculated.", "warnings": ["This face's ending names its highest atoms, or an ionic crystal's highest cation, which needn't make up its whole outer plane.", "To fit the cell, the film is strained by over 7% in one direction, far more than a thick film would hold. The work to part is that strained film's, while the metal's surface energy, which sets the contact angle and caps the work of adhesion, is the unstrained one."], "work_of_adhesion_J_per_m2": 1.7, "work_to_part_J_per_m2": 3.08, "work_to_part_before_sides_relax_J_per_m2": 3.41, "work_to_part_by_PET_MAD_J_per_m2": 2.87, "given_back_as_sides_relax_J_per_m2": {"film": 0.2, "ceramic": 0.14}, "contact_angle_degrees": 0, "metal_surface_energy_J_per_m2": 0.85, "ceramic_surface_energy_mean_of_both_faces_J_per_m2": 3.34, "first_layer_above_highest_ceramic_atom_angstrom": 2.06, "first_layer_to_nearest_ceramic_atom": {"La–Ta": {"least_angstrom": 2.95, "mean_angstrom": 3.13, "film_atoms": 6, "film_atoms_near_the_least": 5, "near_means_within_angstrom": 0.35}, "La–B": {"least_angstrom": 2.81, "mean_angstrom": 2.84, "film_atoms": 6, "film_atoms_near_the_least": 6, "near_means_within_angstrom": 0.35}}, "in_the_top_angstrom_of_a_cell_of_the_bare_face": "2 B and 4 Ta", "area_angstrom2": 66.7, "film_principal_strains": [0.041, -0.0985], "angle_as_laid_between_film_shortest_in_plane_bond_and_face_shortest_repeat_degrees": 0.0, "k_mesh": [5, 2, 1], "crystals": ["Ta₂B is indexed in I4/mcm, with a = 5.775 Å, c = 4.853 Å, as DFT relaxed it. It started from the Crystallography Open Database's entry 1511330, which PET-MAD relaxed first."], "structure_relaxed_by_PET_MAD": {"cell_angstrom": [[5.775, 0.0, 0.0], [0.0, 11.55, 0.0], [0.0, 0.0, 30.545]], "elements": ["Ta", "Ta", "Ta", "Ta", "Ta", "Ta", "Ta", "Ta", "B", "B", "B", "B", "Ta", "Ta", "Ta", "Ta", "Ta", "Ta", "Ta", "Ta", "B", "B", "B", "B", "Ta", "Ta", "Ta", "Ta", "Ta", "Ta", "Ta", "Ta", "B", "B", "B", "B", "Ta", "Ta", "Ta", "Ta", "Ta", "Ta", "Ta", "Ta", "B", "B", "B", "B", "La", "La", "La", "La", "La", "La", "La", "La", "La", "La", "La", "La", "La", "La", "La", "La", "La", "La", "La", "La", "La", "La", "La", "La"], "positions_angstrom": [[4.829, 1.934, 5.5], [4.829, 7.709, 5.5], [0.947, 3.842, 5.5], [0.947, 9.617, 5.5], [1.934, 0.948, 5.5], [1.934, 6.723, 5.5], [3.841, 4.83, 5.501], [3.841, 10.606, 5.501], [2.888, 2.888, 6.632], [2.888, 8.663, 6.632], [0.0, 0.001, 6.638], [0.0, 5.776, 6.638], [1.92, 4.808, 7.89], [1.92, 10.583, 7.89], [4.807, 3.856, 7.889], [4.807, 9.631, 7.889], [3.855, 0.968, 7.889], [3.855, 6.743, 7.889], [0.968, 1.92, 7.89], [0.968, 7.696, 7.89], [0.0, 0.0, 9.082], [0.0, 5.775, 9.082], [2.888, 2.888, 9.082], [2.888, 8.663, 9.082], [4.807, 1.897, 10.336], [4.793, 7.698, 10.363], [0.967, 3.878, 10.334], [0.982, 9.63, 10.364], [1.924, 0.95, 10.327], [1.905, 6.766, 10.368], [3.847, 4.829, 10.326], [3.87, 10.561, 10.368], [2.886, 2.885, 11.602], [2.889, 8.662, 11.731], [5.786, -0.029, 11.692], [5.766, 5.804, 11.69], [1.871, 4.767, 12.805], [1.96, 10.611, 12.798], [4.801, 3.859, 12.673], [4.807, 9.634, 12.844], [3.906, 1.012, 12.812], [3.816, 6.715, 12.796], [0.971, 1.916, 12.685], [0.97, 7.689, 12.845], [5.819, 0.006, 13.589], [5.732, 5.76, 13.587], [2.887, 2.888, 13.445], [2.89, 8.661, 13.657], [6.916, 9.705, 15.733], [4.632, 7.579, 15.734], [7.243, 13.338, 15.546], [4.075, 11.141, 15.777], [7.478, 17.678, 15.771], [4.365, 15.482, 15.525], [4.377, 9.54, 18.987], [7.04, 7.721, 18.997], [4.065, 13.448, 18.838], [7.202, 11.612, 18.881], [4.237, 17.101, 18.896], [7.287, 15.376, 18.844], [6.581, 9.597, 22.026], [3.694, 7.672, 22.026], [6.581, 13.447, 22.026], [3.694, 11.522, 22.026], [6.581, 17.297, 22.026], [3.694, 15.372, 22.026], [8.506, 9.597, 25.045], [5.619, 7.672, 25.045], [8.506, 13.447, 25.045], [5.619, 11.522, 25.045], [8.506, 17.297, 25.045], [5.619, 15.372, 25.045]]}, "structure_relaxed_by_DFT": {"cell_angstrom": [[5.775, 0.0, 0.0], [0.0, 11.55, 0.0], [0.0, 0.0, 30.545]], "elements": ["Ta", "Ta", "Ta", "Ta", "Ta", "Ta", "Ta", "Ta", "B", "B", "B", "B", "Ta", "Ta", "Ta", "Ta", "Ta", "Ta", "Ta", "Ta", "B", "B", "B", "B", "Ta", "Ta", "Ta", "Ta", "Ta", "Ta", "Ta", "Ta", "B", "B", "B", "B", "Ta", "Ta", "Ta", "Ta", "Ta", "Ta", "Ta", "Ta", "B", "B", "B", "B", "La", "La", "La", "La", "La", "La", "La", "La", "La", "La", "La", "La", "La", "La", "La", "La", "La", "La", "La", "La", "La", "La", "La", "La"], "positions_angstrom": [[4.829, 1.934, 5.5], [4.829, 7.709, 5.5], [0.947, 3.842, 5.5], [0.947, 9.617, 5.5], [1.934, 0.948, 5.5], [1.934, 6.723, 5.5], [3.841, 4.83, 5.501], [3.841, 10.606, 5.501], [2.888, 2.888, 6.632], [2.888, 8.663, 6.632], [0.0, 0.001, 6.638], [0.0, 5.776, 6.638], [1.92, 4.808, 7.89], [1.92, 10.583, 7.89], [4.807, 3.856, 7.889], [4.807, 9.631, 7.889], [3.855, 0.968, 7.889], [3.855, 6.743, 7.889], [0.968, 1.92, 7.89], [0.968, 7.696, 7.89], [0.0, 0.0, 9.082], [0.0, 5.775, 9.082], [2.888, 2.888, 9.082], [2.888, 8.663, 9.082], [4.811, 1.905, 10.305], [4.798, 7.701, 10.333], [0.963, 3.869, 10.304], [0.974, 9.624, 10.332], [1.929, 0.949, 10.3], [1.907, 6.758, 10.326], [3.845, 4.826, 10.3], [3.867, 10.568, 10.326], [2.888, 2.887, 11.54], [2.887, 8.663, 11.639], [5.779, -0.022, 11.608], [5.766, 5.797, 11.607], [1.877, 4.777, 12.771], [1.964, 10.619, 12.734], [4.816, 3.848, 12.646], [4.815, 9.624, 12.786], [3.894, 0.998, 12.777], [3.809, 6.708, 12.74], [0.959, 1.925, 12.644], [0.957, 7.704, 12.785], [5.814, -0.006, 13.537], [5.732, 5.783, 13.534], [2.886, 2.889, 13.413], [2.887, 8.664, 13.582], [6.926, 9.73, 15.638], [4.627, 7.635, 15.65], [7.191, 13.329, 15.561], [4.088, 11.088, 15.741], [7.444, 17.756, 15.722], [4.322, 15.558, 15.548], [4.452, 9.416, 18.986], [7.354, 7.729, 18.946], [4.405, 13.378, 18.848], [7.27, 11.558, 18.939], [4.398, 17.136, 18.904], [7.345, 15.39, 18.886], [6.486, 9.604, 21.929], [3.598, 7.679, 21.929], [6.486, 13.454, 21.929], [3.598, 11.529, 21.929], [6.486, 17.304, 21.929], [3.598, 15.379, 21.929], [8.411, 9.604, 24.949], [5.523, 7.679, 24.949], [8.411, 13.454, 24.949], [5.523, 11.529, 24.949], [8.411, 17.304, 24.949], [5.523, 15.379, 24.949]]}, "work_of_adhesion_is_capped": "The calculated work to part is larger than the metal's own work of cohesion, so the work of adhesion is the latter. The work to part is the interface's, and a margin of under about 0.1 J/m² doesn't settle which would break first.", "run_times": ["search of a film's placings with PET-MAD (72 atoms): 62 s on 16 vCPUs (AMD EPYC).", "r²SCAN+rVV10 relaxation of a slab, 5 runs (24 to 72 atoms): 76 to 311 s each on 16 vCPUs (AMD EPYC, Intel Xeon)."]}